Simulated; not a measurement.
{"formula": "V6CrRu", "space_group": "Pm-3", "property": "electric field gradients and quadrupole couplings", "method": {"name": "r²SCAN", "program": "dft", "known_error": "In our tests on 74 crystals, none a known magnet or with a U, 83 quadrupole couplings lay typically 10% from the measured ones, but small ones can be far off, and in four salts with nearly degenerate d orbitals Fe's Mössbauer splittings were mostly 1.6 to 3 times too large."}, "notes": ["The gradients are for atoms at rest. Vzz is the tensor's principal value of largest size. A coupling is the size of eQVzz/h, for the isotope's tabulated quadrupole moment Q (Stone, IAEA, INDC(NDS)-0833, 2021).", "The remaining notes are on the crystal's structure and ground state.", "r²SCAN puts the magnetic metals Cr, Fe and Co too low in energy beside many of their compounds, so one that has been made can seem unstable, most of all where that element is among its competing phases.", "r²SCAN can give a metal moments that are too large, or that the real one lacks, and can choose the wrong order."], "caution": "Some of these results are doubtful; see the notes after them.", "structure": {"cell": {"a": 4.731}, "sites": [["V", "6f", 0.2487, 0, 0.5], ["Cr", "1a", 0, 0, 0], ["Ru", "1b", 0.5, 0.5, 0.5]], "relaxed_in": "r²SCAN", "starting_structure": "a calculated one from the Alexandria database"}, "values": {"sites": {"V": {"Vzz_1e21_V_per_m2": 4.38, "asymmetry": 0.2, "Vzz_axis": "along ⟨100⟩ (towards a neighbouring V)", "isotope": "51V", "quadrupole_coupling_size_MHz": 5.5, "highest_NQR_line_MHz": 1.17}, "Cr": {"Vzz_1e21_V_per_m2": 0.15, "asymmetry": 0.17, "isotope": "53Cr", "quadrupole_coupling_size_MHz": 0.527, "highest_NQR_line_MHz": 0.265}, "Ru": {"Vzz_1e21_V_per_m2": 0.6, "asymmetry": 0.49, "isotope": "101Ru", "quadrupole_coupling_size_MHz": 6.68, "highest_NQR_line_MHz": 1.92}}}, "ground_state": {"method": "r²SCAN", "program": "dft", "energy_above_hull_meV_per_atom": 80, "magnetic_order": "antiferromagnetic"}, "notes_on_the_results": {"notes": ["By Löwdin's projections, V's d orbitals hold 3.99 electrons, and dxy + dx²−y² − (dxz + dyz)/2 − dz² is −0.27, with z along the axis of Vzz. These counts move charge from anions to cations, so they compare only between sites with like neighbours, and to about 0.03 electron. A positive imbalance makes Vzz more positive, but uneven p orbitals, which aren't counted, often outweigh it.", "At Cr and Ru, a coarser mesh of k-points may change the gradient by up to a quarter, or by 0.04 × 10²¹ V/m² where it is small.", "The gradients are those of the magnetic state, whose order, uneven filling of the orbitals or slight distortion can give a site a gradient or an asymmetry that the structure's symmetry forbids. Where it makes a site's atoms differ, the largest is given. Vzz runs from +3.64 to +4.38 at V. An NQR line leaves out the hyperfine field of that order, which would split it.", "The remaining notes are on the crystal's structure and ground state.", "In its magnetic order, a distortion strains the crystal by up to 0.2%, which is averaged out in the structure that is given."]}, "run_times": {"this_property": ["r²SCAN single point with electric field gradients, 2 runs (16 atoms, spin-polarised): 26 s (448 k-points) and 89 s (900 k-points) on 16 vCPUs.", "r²SCAN single point (16 atoms, 432 k-points, spin-polarised): 38 s on 16 vCPUs (AMD EPYC).", "Together these used 41 vCPU-minutes."]}}